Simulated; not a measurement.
{"formula": "V2C", "space_group": "Pnma", "property": "relaxed structure and formation energy", "method": {"name": "r²SCAN", "program": "dft", "known_error": "On alloys and other crystals with few anions or none in our tests, it missed measured formation enthalpies by 0.05 eV per atom and volumes by 1.5% on average. Its competing phases and elements may have used any of our builds. Put on one zero, their energies agreed within 0.13 meV per atom in nine of ten, but about one magnetic run in fifty ended in another state."}, "notes": ["A learned potential took the relaxation's first steps, and DFT finished it. No distortion of lower symmetry was looked for, except any that an order of spins or orbitals brings, so the crystal may be unstable against one.", "The hull is built from a list of measured and predicted phases of these elements, in the same method. Most of those were relaxed by a learned potential and then loosely by DFT, which in a few left the potential's cell as it was.", "In our tests the cohesive energies of 22 transition metals missed by 0.4 eV per atom on average, and a compound carries its elements' errors in proportion.", "The states at the Fermi level are averaged over about 0.1 eV.", "A label such as V1 counts that element's sites, in the structure's order.", "The formation energy is relative to bcc V and graphite."], "values": {"formation_energy_eV_per_atom": -0.572, "energy_above_hull_meV_per_atom": 0, "cohesive_energy_eV_per_atom": 6.22, "band_gap_eV": 0.0, "states_at_fermi_level_per_eV_per_atom": 0.27, "unenhanced_sommerfeld_coefficient_mJ_per_K2_per_mol_of_atoms": 0.63, "density_g_per_cm3": 5.85, "volume_Å3_per_atom": 10.77, "magnetic_order": "none", "dimensions_of_bonding": 3, "is_polar": false, "nearest_neighbours_Å": {"V–C": 1.99}, "neighbours": {"V1": "3 C (2 at 2.01 and 1 at 2.04 Å) and 12 V at 2.67 to 2.91 Å", "V2": "3 C (2 at 1.99 and 1 at 2.04 Å) and 12 V at 2.67 to 2.91 Å", "C": "6 V (2 at 1.99, 2 at 2.01 and 2 at 2.04 Å) [CV₆ octahedron]"}, "lowest_mixture_of_other_formulas": [{"formula": "V5C2", "space_group": "C2/c", "share_of_atoms": 0.583, "formation_energy_eV_per_atom": -0.448, "structure_is_by_analogy": true}, {"formula": "V3C2", "space_group": "Cmcm", "share_of_atoms": 0.417, "formation_energy_eV_per_atom": -0.594, "structure_is_by_analogy": true}], "energy_above_that_mixture_meV_per_atom": -63}, "measured": ["Measured on VC0.5 (alloy, orthorhombic, Pbcn): Sommerfeld coefficient 1.51 mJ/(K²·mol of atoms).", "Measured on VC0.5 (alloy, orthorhombic, Pbcn): band gap 0 eV (a metal, no gap).", "Measured on V2C (phase not stated): density 5.75 g/cm³ (X-ray).", "Measured on V2C (phase not stated): formation enthalpy -35.4 kcal/mol (298 K).", "Measured on V2C (phase not stated): formation enthalpy -147.5 kJ/mol, or -0.5096 eV/atom (298 K).", "Measured on V2C (β, hexagonal, P63/mmc): formation enthalpy -147.4 kJ/mol, or -0.5092 eV/atom (298 K).", "Measured on V2C (Pbcn): volume 10.99 Å³/atom (diffraction)."], "structure": {"cell": {"a": 10.042, "b": 2.852, "c": 4.513}, "sites": [["V", "4c", 0.0465, 0.25, 0.2481], ["V", "4c", 0.2013, 0.25, 0.7294], ["C", "4c", 0.3738, 0.25, 0.4892]], "relaxed_in": "r²SCAN", "before_relaxation": {"source": "a calculated one from the Alexandria database", "space_group": "Pnma", "cell": {"a": 10.073, "b": 2.871, "c": 4.547}, "sites": [["V", "4c", 0.0458, 0.25, 0.2473], ["V", "4c", 0.2017, 0.25, 0.7325], ["C", "4c", 0.3735, 0.25, 0.4906]]}}, "notes_on_the_results": {"notes": ["Through its 3 C, V1 shares edges with 3 V, and corners with 9 V (V–C–V 90 to 180°). Through its 3 C, V2 shares an edge with 1 V, and corners with 13 V (V–C–V 90 to 180°).", "Another structure of this formula, a measured one (COD 1533881) in space group Pbcn, lies 9 meV per atom above the crystal.", "The relaxed crystal is itself among the listed phases, one built by analogy with a form of Nb₂C.", "No lower state came from starting with parallel or opposed spins.", "It has no gap, as the valence and conduction bands overlap, by at least 0.45 eV."]}, "run_times": {"relaxation_and_ground_state": ["The learned potential PET-OMat, first guess at the structure, which DFT may not use (12 atoms): 11 s on 4 vCPUs (AMD EPYC).", "r²SCAN single point, 9 runs (12 atoms): from 9 s (252 k-points, light settings) to 33 s (252 k-points, spin-polarised, light settings) on 4 vCPUs (AMD EPYC), summing to 3.1 min.", "r²SCAN single point, 2 runs (12 atoms, 252 k-points, spin-polarised, light settings): 12 to 15 s each on 16 vCPUs (AMD EPYC).", "r²SCAN relaxation (12 atoms, 294 k-points, 6 steps): 10 s on 16 vCPUs (AMD EPYC).", "r²SCAN single point with band energies, 2 runs (12 atoms, 360 k-points): 13 s (bands at 302 k-points) and 20 s (bands at 915 k-points) on 16 vCPUs (AMD EPYC).", "r²SCAN single point with band energies, 2 runs (12 atoms, 360 k-points): 15 s (bands at 37 k-points) and 15 s (bands at 10 k-points) on 4 vCPUs (AMD EPYC).", "Together these used 34 vCPU-minutes."]}}